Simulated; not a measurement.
{"formula": "C20H22O4", "space_group": "C2", "property": "electric field gradients and quadrupole couplings", "method": {"name": "r²SCAN+rVV10", "program": "dft", "known_error": "In our tests on 74 crystals, 83 quadrupole couplings of various elements lay typically 10% from the measured ones, and within 25% four times in five, though small ones can be far off."}, "notes": ["The gradients are for atoms at rest. Vzz is the tensor's principal value of largest size. A coupling is the size of eQVzz/h, for the isotope's tabulated quadrupole moment Q (Stone, IAEA, INDC(NDS)-0833, 2021). A site's number counts its element's sites in the structure's order.", "Our tests had no ²H. Where water or a CH₃, NH₃ or NH₄ group turns, a measured coupling is an average, and can be far smaller."], "caution": "The crystal's structure or ground state is in some doubt; see the notes after the results.", "structure": {"cell": {"a": 10.099, "b": 6.339, "c": 12.693, "beta": 92.92}, "sites": [["C", "4c", 0.0508, 0, 0.0431], ["C", "4c", 0.0505, 0.6147, 0.683], ["C", "4c", 0.0749, 0.1704, 0.1041], ["C", "4c", 0.1178, 0.2405, 0.655], ["C", "4c", 0.1384, 0.8125, 0.0601], ["C", "4c", 0.1694, 0.4638, 0.6768], ["C", "4c", 0.1778, 0.1725, 0.1904], ["C", "4c", 0.2252, 0.8056, 0.1562], ["C", "4c", 0.2448, 0.9712, 0.2216], ["C", "4c", 0.2538, 0.5292, 0.5845], ["H", "4c", 0.0121, 0.599, 0.3896], ["H", "4c", -0.0101, 0.5737, 0.7487], ["H", "4c", 0.0198, 0.3166, 0.0925], ["H", "4c", 0.0585, 0.2396, 0.5806], ["H", "4c", 0.0545, 0.1855, 0.7165], ["H", "4c", 0.0825, 0.778, 0.691], ["H", "4c", 0.1607, 0.9249, 0.4217], ["H", "4c", 0.1985, 0.1275, 0.649], ["H", "4c", 0.1933, 0.5173, 0.511], ["H", "4c", 0.2113, 0.1911, 0.407], ["H", "4c", 0.2269, 0.1548, 0.8297], ["O", "4c", 0.1405, 0.6709, 0.9945], ["O", "4c", 0.203, 0.3394, 0.2358]], "relaxed_in": "r²SCAN+rVV10", "starting_structure": "a measured one from the Crystallography Open Database"}, "values": {"sites": {"C1": {"Vzz_1e21_V_per_m2": 3.03, "asymmetry": 0.54}, "C2": {"Vzz_1e21_V_per_m2": 1.08, "asymmetry": 0.52}, "C3": {"Vzz_1e21_V_per_m2": 3.39, "asymmetry": 0.35}, "C4": {"Vzz_1e21_V_per_m2": 0.6, "asymmetry": 0.55}, "C5": {"Vzz_1e21_V_per_m2": 4.51, "asymmetry": 0.19}, "C6": {"Vzz_1e21_V_per_m2": 0.66, "asymmetry": 0.57}, "C7": {"Vzz_1e21_V_per_m2": 4.54, "asymmetry": 0.16}, "C8": {"Vzz_1e21_V_per_m2": 3.14, "asymmetry": 0.48}, "C9": {"Vzz_1e21_V_per_m2": 3.53, "asymmetry": 0.45}, "C10": {"Vzz_1e21_V_per_m2": 0.88, "asymmetry": 0.54}, "H1": {"Vzz_1e21_V_per_m2": 2.8, "asymmetry": 0.04, "isotope": "2H", "quadrupole_coupling_size_MHz": 0.194, "highest_NQR_line_MHz": 0.147}, "H2": {"Vzz_1e21_V_per_m2": 2.78, "asymmetry": 0.05, "isotope": "2H", "quadrupole_coupling_size_MHz": 0.192, "highest_NQR_line_MHz": 0.146}, "H3": {"Vzz_1e21_V_per_m2": 2.75, "asymmetry": 0.06, "isotope": "2H", "quadrupole_coupling_size_MHz": 0.19, "highest_NQR_line_MHz": 0.145}, "H4": {"Vzz_1e21_V_per_m2": 2.83, "asymmetry": 0.03, "isotope": "2H", "quadrupole_coupling_size_MHz": 0.195, "highest_NQR_line_MHz": 0.148}, "H5": {"Vzz_1e21_V_per_m2": 2.84, "asymmetry": 0.02, "isotope": "2H", "quadrupole_coupling_size_MHz": 0.196, "highest_NQR_line_MHz": 0.148}, "H6": {"Vzz_1e21_V_per_m2": 2.82, "asymmetry": 0.02, "isotope": "2H", "quadrupole_coupling_size_MHz": 0.195, "highest_NQR_line_MHz": 0.147}, "H7": {"Vzz_1e21_V_per_m2": 2.79, "asymmetry": 0.03, "isotope": "2H", "quadrupole_coupling_size_MHz": 0.193, "highest_NQR_line_MHz": 0.146}, "H8": {"Vzz_1e21_V_per_m2": 2.77, "asymmetry": 0.02, "isotope": "2H", "quadrupole_coupling_size_MHz": 0.191, "highest_NQR_line_MHz": 0.145}, "H9": {"Vzz_1e21_V_per_m2": 2.81, "asymmetry": 0.03, "isotope": "2H", "quadrupole_coupling_size_MHz": 0.194, "highest_NQR_line_MHz": 0.147}, "H10": {"Vzz_1e21_V_per_m2": 2.82, "asymmetry": 0.02, "isotope": "2H", "quadrupole_coupling_size_MHz": 0.195, "highest_NQR_line_MHz": 0.147}, "H11": {"Vzz_1e21_V_per_m2": 2.82, "asymmetry": 0.07, "isotope": "2H", "quadrupole_coupling_size_MHz": 0.195, "highest_NQR_line_MHz": 0.149}, "O1": {"Vzz_1e21_V_per_m2": -19.3, "asymmetry": 0.37, "Vzz_axis": "at 89° to its shortest bond (to C)", "isotope": "17O", "quadrupole_coupling_size_MHz": 11.9, "highest_NQR_line_MHz": 3.48}, "O2": {"Vzz_1e21_V_per_m2": -19.7, "asymmetry": 0.38, "Vzz_axis": "at 89° to its shortest bond (to C)", "isotope": "17O", "quadrupole_coupling_size_MHz": 12.2, "highest_NQR_line_MHz": 3.56}}}, "ground_state": {"method": "r²SCAN+rVV10", "program": "dft", "energy_above_hull_meV_per_atom": 205, "magnetic_order": "none"}, "notes_on_the_results": {"notes": ["By Löwdin's projections, O1's p orbital along the axis of Vzz holds 1.87 electrons, and the two across it 1.42 each on average; O2's p orbital along the axis of Vzz holds 1.86 electrons, and the two across it 1.41 each on average. These counts move charge from anions to cations, so they compare only between sites with like neighbours, and to about 0.03 electron. In our tests such counts followed large changes of a gradient, but not always those of about 10%.", "The remaining notes are on the crystal's structure and ground state.", "Its volume ends 7% smaller than in the measured structure from which it began. The calculation leaves out thermal and zero-point expansion.", "In our tests on crystals of molecules, so narrow a gap in r²SCAN+rVV10 was typically 25 to 40% narrower than HSE06's, which may itself be too narrow."]}, "run_times": {"this_property": ["r²SCAN+rVV10 single point with electric field gradients (46 atoms, 96 k-points): 39 s on 16 vCPUs (Intel Xeon).", "r²SCAN+rVV10 single point (46 atoms, 96 k-points): 20 s on 16 vCPUs (AMD EPYC).", "Together these used 16 vCPU-minutes."]}}